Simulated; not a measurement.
{"formula": "TlPmSiS4", "space_group": "P2_1/m", "property": "orbital make-up of the electronic states", "method": {"name": "r²SCAN+rVV10, with Löwdin's projections of the states", "program": "our DFT code", "known_error": "In our tests on 61 crystals, our DFT code and VASP agreed within 0.05 eV on a centre and 1 point on a share nine times in ten, but another choice of orbitals often changes a share by 10 to 60% of itself, and typically moves a centre by 0.1 eV, or by 0.3 for an early metal's d and 0.7 for a metal's p."}, "notes": ["Our DFT code projects the states on free atoms' orbitals, made orthogonal by Löwdin's method, and our own script averages over energy, so counts and shares are approximate.", "A shell's centre is the mean energy of the middle 80% of its filled states, over all its element's atoms, and its marks are the means around their 10% and 90% points. Its count includes its share of the bonds, so a formally empty shell has one too.", "Energies are from the valence-band top, and states are counted down to −17 eV. A shell may have gaps between its marks, so its centre is a mean and needn't be a level. Weight in a distant band can pull a mark far out, and the centre too.", "The shares of the highest filled and the lowest empty state are means over any states that are degenerate with them. Those within 0.3 eV can differ, since a flatter band nearby can outweigh that state.", "The rest of the states lies in shells that aren't named, such as most elements' outer s, or in no orbital, as between the atoms. Most metals' empty p shells aren't projected on, so their neighbours' counts and shares take in part of that weight.", "The d shell of Pm is wide enough to take in part of the neighbours' states, so its weight in the filled states can be too high.", "These states are calculated without spin–orbit coupling, which would split Tl 6p.", "The remaining notes are on the crystal's structure and ground state.", "Pm is calculated as trivalent, with its 4f electrons held in the core, so their moment and levels are left out. Its PAW file is pslibrary's, regenerated with an added f projector that was set by agreement with VASP.", "The gap in r²SCAN+rVV10 is usually too narrow, but the 4f levels that are left out, above all Pr's and Tb's, can really lie inside a wide gap, and make the real one narrower still.", "The ground state's values with spin–orbit coupling are our DFT code's without it, plus the changes that VASP finds in r²SCAN, since our DFT code can't add it with our PAW files that hold 4f electrons in the core."], "structure": {"cell": {"a": 6.453, "b": 6.515, "c": 8.61, "beta": 108.02}, "sites": [["Tl", "2e", 0.2337, 0.25, 0.4327], ["Pm", "2e", 0.2668, 0.25, 0.9467], ["Si", "2e", 0.7126, 0.25, 0.8154], ["S", "2e", 0.9026, 0.25, 0.0665], ["S", "2e", 0.9053, 0.25, 0.659], ["S", "4f", 0.5038, 0.0037, 0.2229]], "relaxed_in": "r²SCAN+rVV10", "starting_structure": "a calculated one from the Alexandria database"}, "values": {"filled_shells": {"Tl 6s": {"electrons_per_atom": 1.9, "centre_eV": -3.55, "lower_mark_eV": -5.2, "upper_mark_eV": -0.7}, "Tl 6p": {"electrons_per_atom": 0.8, "centre_eV": null, "lower_mark_eV": null, "upper_mark_eV": -0.9}, "Pm 5d": {"electrons_per_atom": 1.7, "centre_eV": null, "lower_mark_eV": null, "upper_mark_eV": -0.8}, "Si 3p": {"electrons_per_atom": 2.2, "centre_eV": null, "lower_mark_eV": null, "upper_mark_eV": -2.7}, "S 3p": {"electrons_per_atom": 4.7, "centre_eV": -1.94, "lower_mark_eV": -4.7, "upper_mark_eV": -0.4}}, "shares_within_0.3_eV_of_the_valence_band_top_percent": {"S 3p": 88, "Tl 6s": 7, "Pm 5d": 2, "Tl 6p": 1, "the rest": 2}, "shares_within_0.3_eV_of_the_conduction_band_bottom_percent": {"Pm 5d": 55, "Tl 6p": 13, "S 3p": 10, "Si 3p": 2, "the rest": 20}, "shares_of_the_highest_filled_state_percent": {"S 3p": 96, "Pm 5d": 1, "Tl 6p": 1, "the rest": 2}, "shares_of_the_lowest_empty_state_percent": {"Pm 5d": 58, "S 3p": 14, "Tl 6p": 6, "Si 3p": 2, "the rest": 20}}, "ground_state": {"method": "r²SCAN+rVV10", "program": "our DFT code", "energy_above_hull_meV_per_atom": 0, "magnetic_order_without_4f_moments": "none"}, "notes_on_the_results": {"notes": ["Part of Tl 6p lies far down, among the s bands, which pull its lower mark down to −12.6 eV, and can pull its centre too, which comes out at −4.09 eV, so neither is given as a value.", "Part of Pm 5d lies far down, among the s bands, which pull its lower mark down to −11.1 eV, and can pull its centre too, which comes out at −2.98 eV, so neither is given as a value.", "Part of Si 3p lies far down, among the s bands, which pull its lower mark down to −12.1 eV, and can pull its centre too, which comes out at −6.55 eV, so neither is given as a value."]}, "run_times": {"this_property": ["Our DFT code, r²SCAN+rVV10 single point with density of states (14 atoms, 48 k-points, 567-point k-mesh for the density of states): 30 s on 16 vCPUs (Intel Xeon)."]}}